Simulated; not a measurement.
{"formula": "FeOF", "space_group": "I4_1/a", "property": "band gap", "method": {"name": "HSE06, without phonons or spin–orbit coupling", "program": "dft", "known_error": "In our tests on 44 magnetic insulators of 3d metals, HSE06 missed the measured gap, mostly an edge of absorption, by 0.7 eV on average, and was usually too wide."}, "notes": ["Excitations within a partly filled d shell can absorb light far below this gap.", "Coordinates of k are in the reciprocal axes of the conventional cell.", "The remaining notes are on the crystal's structure and ground state.", "r²SCAN+U can choose the wrong magnetic order, or give one to a crystal that really has none."], "caution": "The crystal's structure or ground state is in some doubt; see the notes after the results.", "values": {"band_gap_eV": 3.67, "gap_type": "indirect", "valence_top_at": "zone-boundary point k = (1, 0, 0)", "conduction_bottom_at": "Γ", "least_direct_gap_eV": 3.74, "least_direct_gap_at": "zone-boundary point k = (1, 0, 0)", "sizes_of_the_largest_moments_within_atomic_spheres_μB": {"Fe": 3.88, "O": 0.11}}, "measured": ["Measured on FeOF (tetragonal, P42/mnm): ordered moment 4.8 μB (for Fe, neutron diffraction).", "Measured on FeOF (P42/mnm): ordered moment 4.8 μB (for Fe, 4.2 K)."], "structure": {"origin_choice": 2, "cell": {"a": 9.38, "c": 6.074}, "sites": [["Fe", "16f", 0.0116, 0.0143, 0.2333], ["O", "16f", 0.0958, 0.4017, 0.9955], ["F", "16f", 0.099, 0.4032, 0.504]], "relaxed_in": "r²SCAN+U (U = 2.5 eV on Fe)", "starting_structure": "a calculated one from the Materials Project"}, "ground_state": {"method": "r²SCAN+U", "program": "dft", "energy_above_hull_meV_per_atom": 10, "band_gap_eV": 2.65, "magnetic_order": "antiferromagnetic"}, "notes_on_the_results": {"notes": ["The remaining notes are on the crystal's structure and ground state.", "Another structure of this formula, one from the Materials Project in space group P4_2/m, lies 8 meV per atom below the crystal."]}, "run_times": {"this_property": ["HSE06 single point with band energies (24 atoms, 45 k-points, bands at 3 k-points, spin-polarised): 89 s on 16 vCPUs (Intel Xeon)."]}}